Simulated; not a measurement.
{"formula": "In2Si2O7", "space_group": "Fd-3m", "property": "Seebeck coefficient against doping and temperature", "of": {"carriers": "electrons"}, "method": {"name": "Boltzmann equation at a constant relaxation time, on HSE06's bands with spin–orbit coupling, as our own script fitted them to its levels and r²SCAN's", "program": "The DFT code and BoltzTraP2 26.3.1"}, "notes": ["BoltzTraP2 interpolated the bands from 67 k-points that symmetry leaves distinct, and misses further points near the edges by about 2 meV.", "Each mass is that of one parabolic band with as many electrons and the same conductivity or Seebeck coefficient.", "While one sign of carrier conducts, the coefficient depends on how the relaxation time changes with energy, and not on its length. The second set of values has scattering in proportion to the density of states, which in doped crystals missed measurements by more, nearly always falling short, and sometimes had the wrong sign.", "The highest power factor is sought among the dopings of 10¹⁷ to 10²¹ per cm³ that give the coefficient the carriers' own sign, and leave the Fermi level within 0.5 eV of the gap.", "Doping only moves the Fermi level in the static crystal's bands, which is crude at 10²¹ per cm³. Phonon drag and polarons are left out, and whether the crystal can be so doped or so heated isn't calculated.", "The remaining notes are on the crystal's structure and ground state.", "A real form can lie above another if it is made at high pressure or temperature. DFT can also misrank two forms, as r²SCAN puts rutile above anatase, and hcp Co above bcc.", "The gap in r²SCAN is typically 20 to 30% too narrow, by our tests."], "caution": "Some of these results are doubtful; see the notes after them.", "values": {"net_doping_per_cm3": [1e+18, 1e+19, 1e+20, 1e+21], "seebeck_coefficient_microvolt_per_K": {"300 K": [-345, -161, -45, null], "600 K": [-435, -242, -86, null], "900 K": [-489, -294, -122, null]}, "seebeck_coefficient_with_scattering_by_density_of_states_microvolt_per_K": {"300 K": [-296, -122, -26, null], "600 K": [-385, -196, -54, null], "900 K": [-437, -244, -80, null]}, "conductivity_over_relaxation_time_1e18_per_ohm_m_s": {"300 K": [0.088, 0.87, 8.0, null], "600 K": [0.085, 0.84, 7.9, null], "900 K": [0.082, 0.82, 7.7, null]}, "fermi_level_above_the_conduction_band_bottom_eV": {"300 K": [-0.04, 0.04, 0.23, null], "600 K": [-0.13, 0.0, 0.23, null], "900 K": [-0.25, -0.06, 0.21, null]}, "conductivity_mass_in_electron_masses": {"300 K": [0.32, 0.32, 0.35, null], "600 K": [0.33, 0.33, 0.36, null], "900 K": [0.34, 0.35, 0.37, null]}, "seebeck_mass_in_electron_masses": {"300 K": [0.31, 0.32, 0.33, null], "600 K": [0.32, 0.32, 0.33, null], "900 K": [0.32, 0.32, 0.33, null]}, "highest_power_factor_over_relaxation_time_1e10_W_per_m_K2_s": {"300 K": 2.3, "600 K": 6.4, "900 K": 11}, "doping_at_that_power_factor_per_cm3": {"300 K": 2e+19, "600 K": 4e+19, "900 K": 8e+19}, "seebeck_coefficient_at_that_power_factor_microvolt_per_K": {"300 K": -130, "600 K": -135, "900 K": -136}, "gap_of_these_bands_eV": 3.71}, "structure": {"origin_choice": 2, "cell": {"a": 9.432}, "sites": [["In", "16c", 0, 0, 0], ["Si", "16d", 0.5, 0.5, 0.5], ["O", "8a", 0.125, 0.125, 0.125], ["O", "48f", 0.4289, 0.125, 0.125]], "relaxed_in": "r²SCAN", "starting_structure": "a measured one from the Crystallography Open Database"}, "ground_state": {"method": "r²SCAN", "program": "dft", "energy_above_hull_meV_per_atom": 113, "magnetic_order": "none"}, "notes_on_the_results": {"notes": ["The bands are r²SCAN's, corrected by a fit to HSE06's own levels at 33 k-points. Near the edges the fit misses a point that is left out of it by about 1 meV, on average.", "The bands have a gap of 3.71 eV, against a gap of 2.67 eV in r²SCAN with spin–orbit coupling.", "Within 0.3 eV of their bottom, the conduction bands have minima at Γ (one valley).", "A null Seebeck coefficient at one doping is where the Fermi level would lie over 0.5 eV beyond the gap, which wasn't calculated.", "The remaining notes are on the crystal's structure and ground state.", "The crystal lies 113 meV per atom above another structure of this formula, a measured one (COD 8101227) in space group C2/m."], "on_the_method": {"known_error": "In our only tests with gaps over 1 eV in r²SCAN, on three oxides and TiCoSb, whose gaps reach 2.2 eV, it fell short of all 14 measured coefficients, typically by a third."}}, "run_times": {"this_property": ["r²SCAN+SOC single point with band energies, 5 runs (22 atoms, 4×4×4 k-mesh): from 7 s (bands at 3 k-points) to 23 s (bands at 72 k-points) on 16 vCPUs (AMD EPYC), summing to 67 s.", "Gaussian-process model of a hybrid's correction to the bands, 3 runs: 1 s each on 4 vCPUs (Intel Xeon), summing to 3 s.", "HSE06+SOC single point with band energies, 2 runs (22 atoms, 16 k-points, light settings): 1.8 min (bands at 12 k-points) and 2.8 min (bands at 18 k-points) on 16 vCPUs (AMD EPYC).", "BoltzTraP2, band interpolation and Boltzmann transport (22 atoms, 11 bands, 67 irreducible k-points): 5 s on 4 vCPUs (Intel Xeon).", "BoltzTraP2, band interpolation and search for valleys (22 atoms, 11 bands, 67 irreducible k-points): 3 s on 4 vCPUs (Intel Xeon).", "Together these used 93 vCPU-minutes."]}}